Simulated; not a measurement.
{"formula": "SrEuCl4", "space_group": "P4/mmm", "property": "orbital make-up of the electronic states", "method": {"name": "r²SCAN+rVV10, with Löwdin's projections of the states", "program": "our DFT code", "known_error": "In our tests on 61 crystals, our DFT code and VASP agreed within 0.05 eV on a centre and 1 point on a share nine times in ten, but another choice of orbitals often changes a share by 10 to 60% of itself, and typically moves a centre by 0.1 eV, or by 0.3 for an early metal's d and 0.7 for a metal's p."}, "notes": ["Our DFT code projects the states on free atoms' orbitals, made orthogonal by Löwdin's method, and our own script averages over energy, so counts and shares are approximate.", "A shell's centre is the mean energy of the middle 80% of its filled states, over all its element's atoms, and its marks are the means around their 10% and 90% points. Its count includes its share of the bonds, so a formally empty shell has one too.", "Energies are from the valence-band top, and states are counted down to −12 eV, or −17 for Eu 5d and Cl 3p. A shell may have gaps between its marks, so its centre is a mean and needn't be a level. Weight in a distant band can pull a mark far out, and the centre too.", "The shares of the highest filled and the lowest empty state are means over any states that are degenerate with them. Those within 0.3 eV can differ, since a flatter band nearby can outweigh that state.", "The rest of the states lies in shells that aren't named, such as most elements' outer s, or in no orbital, as between the atoms. Most metals' empty p shells aren't projected on, so their neighbours' counts and shares take in part of that weight.", "The empty d shell of Sr is projected on for the shares, and not for the counts.", "The d shells of Sr and Eu are wide enough to take in part of the neighbours' states, so their weight in the filled states can be too high.", "These states are calculated without spin–orbit coupling, which would split Eu 4f.", "The remaining notes are on the crystal's structure and ground state.", "r²SCAN can make the volume of a compound of divalent Eu 5% too small.", "r²SCAN puts europium's filled 4f states too high, so the real gap may be much wider than r²SCAN's.", "r²SCAN+rVV10 can choose the wrong magnetic order, or give one to a crystal that really has none."], "caution": "The crystal's structure or ground state is in some doubt; see the notes after the results.", "structure": {"cell": {"a": 4.895, "c": 6.926}, "sites": [["Sr", "1a", 0, 0, 0], ["Eu", "1d", 0.5, 0.5, 0.5], ["Cl", "4i", 0, 0.5, 0.2514]], "relaxed_in": "r²SCAN+rVV10", "starting_structure": "a calculated one from the Open Quantum Materials Database"}, "values": {"filled_shells": {"Eu 5d": {"electrons_per_atom": 0.8, "centre_eV": -5.85, "lower_mark_eV": -6.5, "upper_mark_eV": -4.7}, "Eu 4f": {"electrons_per_atom": 7.0, "centre_eV": -0.11, "lower_mark_eV": -0.2, "upper_mark_eV": 0.0}, "Cl 3p": {"electrons_per_atom": 5.6, "centre_eV": -5.42, "lower_mark_eV": -6.4, "upper_mark_eV": -4.5}}, "shares_within_0.3_eV_of_the_valence_band_top_percent": {"Eu 4f": 99, "Cl 3p": 1}, "shares_within_0.3_eV_of_the_conduction_band_bottom_percent": {"Eu 5d": 58, "Sr 4d": 16, "Cl 3p": 6, "the rest": 19}, "shares_of_the_highest_filled_state_percent": {"Eu 4f": 96, "Cl 3p": 3}, "shares_of_the_lowest_empty_state_percent": {"Eu 5d": 56, "Sr 4d": 12, "Cl 3p": 4, "the rest": 27}, "other_spins_edge_below_the_valence_band_top_eV": 4.09, "other_spins_edge_above_the_conduction_band_bottom_eV": 0.38, "top_and_bottom_have_opposite_spins": false}, "ground_state": {"method": "r²SCAN+rVV10", "program": "our DFT code", "energy_above_hull_meV_per_atom": 17, "magnetic_order": "ferromagnetic", "kind_of_order_is_decided_in_this_method": false}, "notes_on_the_results": {"notes": ["The remaining notes are on the crystal's structure and ground state.", "The magnetic order is undecided, since the lowest states are too close to rank with confidence.", "The gap depends on the order: in r²SCAN+rVV10 and on the same k-points, another state, with opposed spins and no net moment, has a gap that is 0.12 eV wider."]}, "run_times": {"this_property": ["Our DFT code, r²SCAN+rVV10 single point with density of states, 2 runs (6 atoms, 100 k-points, 1,152-point k-mesh for the density of states, spin-polarised): 21 to 32 s each on 16 vCPUs (Intel Xeon).", "Of these, the runs added for the analysis of the shells (methods run: r²SCAN+rVV10) used 8.5 vCPU-minutes.", "Of these, the runs added for the analysis of the band edges (methods run: r²SCAN+rVV10) used 5.6 vCPU-minutes.", "A calculation may also rest on runs that weren't added for it."]}}